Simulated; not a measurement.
{"formula": "Ca2CuAl2", "space_group": "Immm", "property": "relaxed structure and formation energy", "method": {"name": "r²SCAN", "program": "dft", "known_error": "On alloys and other crystals with few anions or none in our tests, it missed measured formation enthalpies by 0.05 eV per atom and volumes by 1.5% on average. Its competing phases and elements may have used any of our builds. Put on one zero, their energies agreed within 0.13 meV per atom in nine of ten, but about one magnetic run in fifty ended in another state."}, "notes": ["A learned potential took the relaxation's first steps, and DFT finished it. No distortion of lower symmetry was looked for, except any that an order of spins or orbitals brings, so the crystal may be unstable against one.", "The hull is built from a list of measured and predicted phases of these elements, in the same method. Most of those were relaxed by a learned potential and then loosely by DFT, which in a few left the potential's cell as it was.", "In our tests the cohesive energies of 22 transition metals missed by 0.4 eV per atom on average, and a compound carries its elements' errors in proportion.", "The states at the Fermi level are averaged over about 0.1 eV.", "The formation energy is relative to fcc Ca, fcc Cu and fcc Al.", "Our list of phases has no other structure of this formula, so none was compared."], "values": {"formation_energy_eV_per_atom": -0.251, "energy_above_hull_meV_per_atom": 47, "cohesive_energy_eV_per_atom": 3.3, "band_gap_eV": 0.0, "states_at_fermi_level_per_eV_per_atom": 0.44, "unenhanced_sommerfeld_coefficient_mJ_per_K2_per_mol_of_atoms": 1.04, "density_g_per_cm3": 2.86, "volume_Å3_per_atom": 22.99, "magnetic_order": "none", "dimensions_of_bonding": 3, "is_polar": false, "nearest_neighbours_Å": {"Cu–Al": 2.55, "Ca–Al": 3.2}, "neighbours": {"Ca": "6 Al (4 at 3.20 and 2 at 3.28 Å), 4 Cu (2 at 3.28 and 2 at 3.72 Å) and 5 Ca (4 at 3.64 and 1 at 3.77 Å)", "Cu": "4 Al at 2.55 Å and 8 Ca (4 at 3.28 and 4 at 3.72 Å) [icosahedron]", "Al": "2 Cu at 2.55 Å, 2 Al at 2.61 and 2.76 Å and 6 Ca (4 at 3.20 and 2 at 3.28 Å)"}, "lowest_mixture_of_other_formulas": [{"formula": "CaCuAl2", "space_group": "Cmcm", "share_of_atoms": 0.587, "formation_energy_eV_per_atom": -0.362, "structure_is_by_analogy": true}, {"formula": "Ca8Al3", "space_group": "P-1", "share_of_atoms": 0.293, "formation_energy_eV_per_atom": -0.185, "structure_is_from": "the Materials Project"}, {"formula": "Ca3Cu4Al2", "space_group": "C2/m", "share_of_atoms": 0.12, "formation_energy_eV_per_atom": -0.261, "structure_is_from": "Alexandria"}], "energy_above_that_mixture_meV_per_atom": 47}, "structure": {"cell": {"a": 4.379, "b": 5.371, "c": 9.775}, "sites": [["Ca", "4i", 0, 0, 0.3073], ["Cu", "2b", 0, 0.5, 0.5], ["Al", "4g", 0, 0.2434, 0]], "relaxed_in": "r²SCAN", "before_relaxation": {"source": "a calculated one from the Alexandria database", "space_group": "Immm", "cell": {"a": 4.396, "b": 5.425, "c": 9.778}, "sites": [["Ca", "4i", 0, 0, 0.3064], ["Cu", "2b", 0, 0.5, 0.5], ["Al", "4g", 0, 0.2439, 0]]}}, "notes_on_the_results": {"notes": ["The relaxed crystal is itself among the listed phases, one from Alexandria.", "No moments survive from a start with parallel spins. The first, coarse run had moments, which died in the relaxation."]}, "run_times": {"relaxation_and_ground_state": ["The learned potential PET-MAD, first guess at the structure, which DFT may not use (5 atoms): 14 s on 4 vCPUs (AMD EPYC).", "r²SCAN single point, 3 runs (5 atoms): from 7 s (300 k-points, light settings) to 12 s (96 k-points, spin-polarised) on 4 vCPUs (Intel Xeon), summing to 29 s.", "r²SCAN single point (5 atoms, 784 k-points): 3 s on one H100 GPU.", "r²SCAN relaxation, 3 runs (5 atoms): from 11 s to 13 s (both of those: 320 k-points, spin-polarised, 5 steps) on 4 vCPUs, summing to 35 s.", "r²SCAN single point with band energies (5 atoms, 432 k-points, bands at 326 k-points): 9 s on 4 vCPUs (AMD EPYC 9R45).", "Together these used 5.8 vCPU-minutes and 3 s of an H100."]}}